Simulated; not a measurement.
{"formula": "LiIrTl2H6", "space_group": "P-3m1", "property": "Mössbauer parameters", "of": {"nucleus": "193Ir"}, "method": {"name": "r²SCAN", "program": "dft", "known_error": "These runs use's own PAW data, which differ from the ground state's."}, "notes": ["Spin–orbit coupling is left out, which can move the gradients at and beside Ir and Tl. In our tests it moved some heavy elements' by next to nothing, and Bi's in Bi₂Se₃ by over half.", "The remaining notes are on the crystal's structure and ground state.", "The gap in r²SCAN is typically 20 to 30% too narrow, by our tests."], "values": {"sites": {"Ir": {"isomer_shift_mm_per_s": 0.53, "quadrupole_splitting_mm_per_s": -1.28, "Vzz_1e21_V_per_m2": -8.29, "asymmetry": 0, "Vzz_axis": "along c"}}}, "structure": {"cell": {"a": 5.557, "c": 5.008}, "sites": [["Li", "1a", 0, 0, 0], ["Ir", "1b", 0, 0, 0.5], ["Tl", "2d", "1/3", "2/3", 0.2466], ["H", "6i", 0.1421, 0.8579, 0.693]], "relaxed_in": "r²SCAN", "starting_structure": "a calculated one, made by putting other elements into a structure from the Materials Project or the Crystallography Open Database and relaxing it with the learned potential PET-OMat"}, "ground_state": {"method": "r²SCAN", "program": "dft", "energy_above_hull_meV_per_atom": 8, "magnetic_order": "none"}, "notes_on_the_results": {"notes": ["The parameters are for atoms at rest. Velocities are for the γ ray of 73 keV. The splitting has the sign of eQVzz, for the ground level's tabulated quadrupole moment Q of +751 mb (Stone, IAEA, INDC(NDS)-0833, 2021).", "By Löwdin's projections in the DFT code, Ir's d orbitals hold 8.03 electrons, and dxy + dx²−y² − (dxz + dyz)/2 − dz² is −0.04, with z along the axis of Vzz. These counts move charge from anions to cations, so they compare only between sites with like neighbours, and to about 0.03 electron. A positive imbalance makes Vzz more positive, but uneven p orbitals, which aren't counted, often outweigh it.", "The isomer shift is against Ir metal, from the density at the nucleus by a straight line that is fitted to the measured shifts of 7 sites. So few sites make the known error itself unsure, and five of them are complex ions, which we calculated in salts of our own choice."]}, "run_times": {"this_property": ["r²SCAN single point with electric field gradients (10 atoms, 384 k-points): 21 s on 4 vCPUs (Intel Xeon).", "r²SCAN single point (10 atoms, 384 k-points): 8 s on 4 vCPUs (Intel Xeon).", "Together these used 1.9 vCPU-minutes."]}}